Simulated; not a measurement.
{"formula": "Rb2O", "space_group": "Fm-3m", "property": "relaxed structure and ground state", "method": {"name": "revPBE+D3", "program": "dft", "in_general": "The crystal is relaxed with density functional theory in a plane-wave PAW code, using revPBE+D3, with spin. That is revPBE, a GGA functional, with the D3(BJ) correction for dispersion forces. DFT starts from a learned potential's guess (PET-MAD or PET-OMat) where that lies near the starting structure, and from the starting structure too where the guess goes far. A few collinear magnetic orders are tried wherever a moment survives, and the relaxation keeps the starting symmetry unless such an order lowers it. All this is at 0 K, for perfectly ordered crystals, without zero-point energy, spin–orbit coupling or a Hubbard U."}, "values": {"volume_Å3_per_atom": 26.41, "density_g_per_cm3": 3.92, "formation_energy_eV_per_atom": -0.984, "band_gap_eV": 1.59, "least_direct_gap_eV": 2.19, "magnetic_order": "none"}, "structure": {"cell": {"a": 6.818}, "sites": [["Rb", "8c", 0.25, 0.25, 0.25], ["O", "4a", 0, 0, 0]], "relaxed_in": "revPBE+D3", "starting_structure": "a measured one from the Crystallography Open Database", "before_relaxation": {"space_group": "Fm-3m", "cell": {"a": 6.74}, "sites": [["Rb", "8c", 0.25, 0.25, 0.25], ["O", "4a", 0, 0, 0]]}}, "measured": ["Measured at an unlisted temperature: a = 6.740 Å (Wyckoff, Crystal Structures, volume 1, 1963; COD 9009067). The relaxed volume is 3.5% larger."], "notes_on_the_results": {"notes": ["Relaxed Rb₂O: space group Fm-3m, 3 atoms in the primitive cell, 26.41 Å³ per atom, 3.92 g/cm³", "Neighbours: Rb has 4 O at 2.95 Å [RbO₄ tetrahedron]. O has 8 Rb at 2.95 Å [ORb₈ cube]. The shortest Rb–Rb distance is 3.41 Å.", "Formation energy: −0.984 eV per atom, from bcc Rb (space group Im-3m) and O₂ molecules.", "Magnetism: no moments survive from a start with parallel spins.", "Band gap (revPBE+D3): 1.59 eV, indirect, from X to Γ. The least direct gap is 2.19 eV, at Γ."]}, "run_times": {"this_calculation": ["revPBE+D3 single point, 2 runs (3 atoms): 3 s (5×5×5 k-mesh, spin-polarised) and 3 s (8×8×8 k-mesh) on 4 vCPUs (AMD EPYC).", "revPBE+D3 relaxation (3 atoms, 5×5×5 k-mesh, 5 steps): 3 s on 4 vCPUs (AMD EPYC).", "revPBE+D3 single point with band energies, 2 runs (3 atoms, 5×5×5 k-mesh): 2 s (bands at 11 k-points) and 3 s (bands at 47 k-points) on 4 vCPUs (AMD EPYC).", "s-dftd3, D3 dispersion energies at several volumes (3 atoms): 1 s on 4 vCPUs (Intel Xeon).", "Together these used 60 vCPU-seconds."]}}